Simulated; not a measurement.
{"formula": "ZrS2", "space_group": "P-3m1", "property": "phonon spectrum", "method": {"name": "harmonic phonons by finite displacements in r²SCAN+rVV10", "program": "The DFT code for the forces and phonopy 4.13 for the interpolation, with our own scripts for the force constants and sums", "known_error": "In our tests of r²SCAN on insulators without moments, the highest optical frequency at Γ, without any longitudinal shift, was typically 1.3% from the measured one (91 crystals) and the entropy at 298 K 1.2% (62), with nine in ten within about 6 and 4%, but one soft polar mode was 30% too low."}, "notes": ["The force constants are from frozen waves at 14 distinct wavevectors, on a superlattice that is at least 17 Å across.", "The LO–TO splitting is from Born charges and ε∞ found by perturbation theory with r²SCAN.", "The optical frequencies at Γ are without the shift of the longitudinal modes.", "The sums over the modes are given whether or not the crystal survives to each temperature, and leave out anharmonicity and thermal expansion.", "An instability between the calculated wavevectors could be missed, as could a weak one to a uniform strain.", "The Debye temperature is that of a Debye spectrum with the same mean frequency, and can lie far from the usual one, which rests on the sound waves.", "The dispersion's lines are in the reciprocal axes of the conventional cell, and run from Γ up to the wave that doubles the primitive cell. A point with * is interpolated, which is least sure for the lowest branches, and can make a real mode imaginary. At ζ = 0 the longitudinal modes have their shift for that direction.", "The remaining notes are on the crystal's structure and ground state.", "The gap in r²SCAN+rVV10 is typically 20 to 30% too narrow, by our tests."], "values": {"has_imaginary_modes": false, "highest_frequency_cm-1": 353, "optical_frequencies_at_gamma_cm-1": [163, 163, 255, 255, 323, 328], "highest_longitudinal_frequency_at_gamma_cm-1": 350, "frequencies_at_zone_boundary_cm-1": {"A": [29, 29, 58, 168, 168, 253, 253, 315, 353], "L": [67, 108, 185, 201, 244, 262, 277, 322, 329], "M": [69, 109, 190, 203, 241, 262, 275, 326, 329]}, "dispersion_cm-1": {"(ζ, 0, 0)": {"ζ = 0": [0, 0, 0, 163, 255, 255, 323, 328, 342], "ζ = 1/8*": [23, 41, 79, 174, 252, 262, 319, 321, 341], "ζ = 1/4*": [50, 78, 144, 192, 245, 259, 298, 315, 344], "ζ = 3/8*": [66, 103, 181, 198, 243, 254, 281, 317, 340], "ζ = 1/2": [69, 109, 190, 203, 241, 262, 275, 326, 329]}, "(ζ, ζ, 0)": {"ζ = 0": [0, 0, 0, 163, 255, 255, 323, 328, 342], "ζ = 1/6": [56, 96, 157, 210, 245, 254, 299, 313, 339], "ζ = 1/4*": [66, 142, 188, 236, 243, 246, 295, 312, 326], "ζ = 1/3": [65, 180, 180, 241, 246, 246, 302, 302, 319], "ζ = 1/2": [69, 109, 190, 203, 241, 262, 275, 326, 329]}, "(0, 0, ζ)": {"ζ = 0": [0, 0, 0, 163, 163, 255, 255, 323, 350], "ζ = 1/8*": [20, 20, 21, 167, 167, 253, 253, 321, 351], "ζ = 1/4*": [30, 30, 40, 173, 173, 248, 248, 319, 352], "ζ = 3/8*": [31, 31, 53, 172, 172, 250, 250, 316, 353], "ζ = 1/2": [29, 29, 58, 168, 168, 253, 253, 315, 353]}}, "density_of_states": {"bin_width_cm-1": 20, "percent_of_modes": [0, 1, 4, 9, 3, 4, 3, 2, 4, 8, 4, 4, 21, 3, 7, 13, 10, 2]}, "mean_frequency_cm-1": 219, "mean_frequency_by_element_cm-1": {"Zr": 155, "S": 251}, "debye_temperature_of_the_mean_frequency_K": 421, "widest_gap_cm-1": 0, "zero_point_energy_meV_per_atom": 40.8, "vibrational_free_energy_meV_per_atom": {"50 K": 40, "100 K": 38, "200 K": 23, "298 K": -2, "600 K": -118, "1000 K": -331}, "vibrational_entropy_J_per_K_mol_atoms": {"50 K": 2.7, "100 K": 8.3, "200 K": 19.6, "298 K": 28.1, "600 K": 44.6, "1000 K": 57.1}, "isochoric_heat_capacity_J_per_K_mol_atoms": {"50 K": 4.8, "100 K": 12.1, "200 K": 19.9, "298 K": 22.5, "600 K": 24.3, "1000 K": 24.7}, "isochoric_specific_heat_at_298_K_J_per_g_K": 0.434, "mean_on_site_force_constant_N_per_m": {"Zr": 175, "S": 128}, "rms_displacement_along_one_axis_at_298_K_Å": {"Zr": 0.104, "S": 0.098}, "rms_displacement_along_one_axis_at_0_K_Å": {"Zr": 0.042, "S": 0.051}, "rms_displacement_by_axis_at_298_K_Å": {"Zr": {"c": 0.14, "perpendicular to c": 0.08}, "S": {"c": 0.111, "perpendicular to c": 0.091}}}, "measured": ["Measured: heat capacity 68.8 J/(mol K) (298 K).", "Measured: heat capacity 68.8 J/(mol K), or 22.9 J/(K·mol of atoms) (298 K).", "Measured: highest zone-centre phonon 332.7 cm⁻¹ (1T trigonal (phase I), powder, Raman scattering).", "Measured: highest zone-centre phonon 335 cm⁻¹ (Raman at room temperature).", "Measured: standard entropy 18.7 cal/(mol K) (298 K)."], "structure": {"cell": {"a": 3.674, "c": 5.86}, "sites": [["Zr", "1a", 0, 0, 0], ["S", "2d", "1/3", "2/3", 0.2462]], "relaxed_in": "r²SCAN+rVV10", "starting_structure": "a calculated one from the Materials Project"}, "ground_state": {"method": "r²SCAN+rVV10", "program": "dft", "energy_above_hull_meV_per_atom": 0, "magnetic_order": "none"}, "notes_on_the_results": {"notes": ["The zone's boundary is listed only where a wave doubles the cell. The softest mode there has 62% of its kinetic energy on Zr and 38% on S, and moves the atoms mostly perpendicular to c.", "The spectrum has no gap wider than 6 cm⁻¹."]}, "run_times": {"this_property": ["r²SCAN+rVV10 single point, 5 runs (3 atoms, 576 k-points): 8 to 41 s each on 4 vCPUs (Intel Xeon), summing to 2.8 min.", "r²SCAN+rVV10 single point, 44 runs: from 20 s (6 atoms, 288 k-points) to 2.2 min (18 atoms, 96 k-points) on 16 vCPUs, summing to 45 min.", "r²SCAN DFPT permittivity and Born charges with their ground state (3 atoms, 288 k-points, 288-point k-mesh for the field's response in a reduced basis): 66 s on 4 vCPUs (AMD EPYC).", "phonopy, phonon spectrum and thermal properties from given force constants (3 atoms): 3 s on 4 vCPUs (AMD EPYC).", "phonopy, phonon density of states from given force constants (3 atoms): 2 s on 4 vCPUs (AMD EPYC).", "phonopy, phonon dispersion from given force constants (3 atoms): 2 s on 4 vCPUs (AMD EPYC).", "Together these used 12 vCPU-hours."]}}